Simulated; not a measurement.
{"layers_of": "(CH3)3CN", "formula": "C4H9N", "series": "Only the coverage changes.", "face": "hexagonal MoSi₂(10-11)", "about": "Part of a network of reactions for the thermal atomic layer deposition of MoSi2 on itself. The slab was cut from the crystal at rev-vdW-DF2's lattice (a = 4.612, c = 6.600 Å), and is 6.8 Å thick, with its lowest 45% of atoms held and Si outermost. In rev-vdW-DF2 it had the lowest surface energy, by only 0.7%, of 24 endings of 6 low-index faces that aren't polar, each in its smallest cell, at chemical potentials midway between those of the film's equilibria with its two neighbouring solids. In rev-vdW-DF2's tests of this slab with Cl, CO and an adatom, a finer k-mesh than the energies' moved an energy of adsorption by up to 0.02 eV (1.5%), a wider cell (where the site was the same) by 0.02 eV (1.3%), and more held layers by 0.03 eV (2.0%), where the percentages are of those energies' mean size. The solid MoSi2 of a cycle's reactions is the usual form, against which this one's static energy is +0.028 eV an atom in rev-vdW-DF2. The film is taken to be this form of the crystal, though it may grow in another, or be amorphous.", "method": "Plane-wave PAW DFT in our DFT code. rev-vdW-DF2 made the structures and vibrations, from starts that learned potentials proposed, and r²SCAN+rVV10, optB88-vdW and RPBE are single points on those structures. optB88-vdW is close kin to rev-vdW-DF2, so their agreement shows little. RPBE has no dispersion, so it binds large fragments too weakly, to the slab and to each other. A star marks what is adsorbed. Energies are electronic, with no zero-point energy unless they say so. PET-MAD ran with D3 dispersion. The slab is Mo30Si70, with its lowest 45 atoms held, in a cell of 1.78 nm² by 25 Å, with a dipole correction. Its k-mesh is 2×2 shifted for structures and 2×2 shifted for energies, which are extrapolated from a Gaussian smearing of 0.2 eV. Each energy had a search for lower electronic states. rev-vdW-DF2's also tested for a magnet, and the other methods have spin only where it found one. Each layer is the lowest that was found with every copy whole and touching the slab, and with no atom of the slab over about 1.8 Å from its site. It has to repeat with the cell, so an order that doesn't fit is missed. Copies may not come within bonding distance, of about 1.25 single bonds, except by metal, Si or B atoms, or as bare P. Nothing here tests a layer against breaking up, or against a compound of the film. The cell holds only a few copies, and some counts can't pack evenly in it. So where the binding jumps, and by how much, depends on the cell as well as on the ligand. ", "known_errors": ["Against 9 binding energies of H, O and small molecules on Ru, Rh and Ir, derived from measurements, the mean absolute error was 0.33 eV (29% of the mean size) in rev-vdW-DF2, 0.49 (43%) in r²SCAN+rVV10, 0.33 (29%) in optB88-vdW and 0.29 (25%) in RPBE. In rev-vdW-DF2, all of them were too strong. RPBE's error is mostly that of NH₃ and two alkanes, which it binds too weakly or not at all. In rev-vdW-DF2, 7 differences between them of over 0.2 eV (0.61 on average) were 25% off, and 100% had the right sign. So rev-vdW-DF2 missed our pass mark (0.2 eV and 25%, with differences under 50% off and 85% right in sign). Trends between faces are barely tested. No measured case had a halogen, a precursor or a large ligand, or was on Mo or a compound.", "Against the 7 densest layers seen in vacuum on Ru and Rh, the mean absolute error was 0.10 of a layer (17% of the mean size) in rev-vdW-DF2, 0.14 (23%) in r²SCAN+rVV10, 0.10 (17%) in optB88-vdW and 0.08 (14%) in RPBE. Ours end where one more molecule binds by under 30 kT, partly at assumed temperatures, and Cl's and Br's were 56% and 31% too dense in rev-vdW-DF2, though slow sticking may limit the measured ones. Against 2 measured falls of binding with coverage on Ru, the mean absolute error was 0.18 eV (41% of the mean size) in rev-vdW-DF2, 0.15 (34%) in r²SCAN+rVV10, 0.18 (40%) in optB88-vdW and 0.07 (16%) in RPBE. So rev-vdW-DF2 met our pass mark (20% in the layers, and 0.2 eV and 50% in the falls). No measured case was of a large ligand, or on Mo or a compound.", "For 42 random fragments and faces, a search twice as long from another seed differed by 0.010 eV a copy on average over 216 counts (4% of their mean change with coverage), and 0.24 at worst, where no atom of the slab had moved by over 0.8 Å. Where one had, it was 0.037 eV a copy on average over 69 counts (11% of their mean change with coverage), and 0.23 at worst.", "In 54 random cases with no spin in the narrower cells, VASP's r²SCAN+rVV10 gave the changes in a copy's mean energy with coverage within 0.011 eV of this program's on average (2.4% of their mean size), and 0.05 eV at worst."], "search": "At each count the learned potential PET-MAD began 48 to 96 relaxations, of ordered and random arrangements and of changes to the lowest. Another learned potential also ranked the lowest, with short anneals. DFT relaxed up to 5 of each count, and a lower one may exist.", "reaction": "4 CH4(g) + NH3(g) → (CH3)3CN* + 5 H2(g)", "how_to_read": "A further copy's energy is the mean for those added since the row before. Structures have z from the clean slab's highest atom, and leave out H. Distances between copies leave out H.", "clean_face_in_rev-vdW-DF2": {"sides_Å": [[13.87, 0.0], [-5.29, 12.82]], "repeats_of_its_smallest_cell": 5, "work_function_eV": 5.08, "highest_atoms_Å": "Si 0.94 11.81 -2.24; Si 2.40 1.55 -2.24; Si 4.78 9.24 -2.24; Si 8.61 6.68 -2.24; Si -1.43 4.11 -2.24; Mo -0.49 9.65 -2.36; Mo -4.32 12.22 -2.36; Mo 3.34 7.09 -2.36; Mo 7.18 4.52 -2.36; Mo 11.01 1.96 -2.36; Mo 6.53 1.48 -1.66; Mo 2.70 4.04 -1.66; Mo 5.07 11.74 -1.66; Mo 8.91 9.17 -1.66; Mo -1.13 6.61 -1.66; Mo 2.44 9.90 -1.22; Mo -1.39 12.47 -1.22; Mo 6.28 7.34 -1.22; Mo 10.11 4.78 -1.22; Mo 0.07 2.21 -1.22; Si 8.73 2.70 -1.00; Si 4.89 5.26 -1.00; Si 12.56 0.13 -1.00; Si -2.77 10.39 -1.00; Si 1.06 7.83 -1.00; Si 2.75 12.37 -0.60; Si 4.20 2.11 -0.60; Si 6.58 9.81 -0.60; Si 10.41 7.24 -0.60; Si 0.37 4.68 -0.60; Si 6.42 3.56 0.00; Si 2.58 6.12 0.00; Si 10.25 0.99 0.00; Si 8.79 11.25 0.00; Si -1.25 8.68 0.00; Si 0.20 10.64 -0.01; Si 1.66 0.38 -0.01; Si 4.04 8.08 -0.01; Si 7.87 5.51 -0.01; Si 11.70 2.95 -0.01"}, "layers": [{"copies": 1, "per_nm²": 0.6, "each_further_copy_eV": {"rev-vdW-DF2": 1.68, "r²SCAN+rVV10": 2.04, "optB88-vdW": 1.56, "RPBE": 3.55, "range": "1.99 eV, 90% of their mean size (0.48 eV without RPBE)", "signs": "agree"}, "in_rev-vdW-DF2": {"copies_by_their_bonds": {"N to 1 Mo and 2 Si": 1}, "bonds_to_the_slab_Å": {"N–Mo": "2.28", "N–Si": "1.85 to 1.87"}, "mean_bader_charge_e": -1.38, "work_function_eV": 4.68, "largest_move_of_a_slab_atom_Å": 0.26, "structure_Å": "C 1.41 12.13 2.75; C 2.13 10.97 2.05; C 3.64 11.08 2.28; C 1.64 9.63 2.61; N 1.80 11.08 0.57"}}, {"copies": 2, "per_nm²": 1.1, "each_further_copy_eV": {"rev-vdW-DF2": 1.68, "r²SCAN+rVV10": 2.04, "optB88-vdW": 1.56, "RPBE": 3.58, "range": "2.02 eV, 91% of their mean size (0.48 eV without RPBE)", "signs": "agree"}, "mean_of_all_copies_eV": {"rev-vdW-DF2": 1.68, "r²SCAN+rVV10": 2.04, "optB88-vdW": 1.56, "RPBE": 3.57}, "in_rev-vdW-DF2": {"copies_by_their_bonds": {"N to 1 Mo and 2 Si": 2}, "bonds_to_the_slab_Å": {"N–Mo": "2.27", "N–Si": "1.84 to 1.87"}, "to_the_nearest_other_copy_Å": "5.61", "mean_bader_charge_e": -1.39, "work_function_eV": 4.35, "largest_move_of_a_slab_atom_Å": 0.26, "structure_Å": "C 1.27 3.38 2.28; C -0.24 3.29 2.05; C -0.75 1.96 2.62; C -0.94 4.46 2.75; N -0.57 3.39 0.57; C 1.38 12.10 2.76; C 2.12 10.95 2.05; C 3.62 11.09 2.28; C 1.65 9.61 2.61; N 1.79 11.06 0.57"}}, {"copies": 3, "per_nm²": 1.7, "each_further_copy_eV": {"rev-vdW-DF2": 1.71, "r²SCAN+rVV10": 1.99, "optB88-vdW": 1.58, "RPBE": 3.38, "range": "1.80 eV, 83% of their mean size (0.41 eV without RPBE)", "signs": "agree"}, "mean_of_all_copies_eV": {"rev-vdW-DF2": 1.69, "r²SCAN+rVV10": 2.02, "optB88-vdW": 1.57, "RPBE": 3.5}, "in_rev-vdW-DF2": {"copies_by_their_bonds": {"N to 1 Mo and 2 Si": 2, "N to 2 Si": 1}, "bonds_to_the_slab_Å": {"N–Mo": "2.28", "N–Si": "1.72 to 1.87"}, "to_the_nearest_other_copy_Å": "4.24 to 4.61", "mean_bader_charge_e": -1.41, "work_function_eV": 4.09, "largest_move_of_a_slab_atom_Å": 0.27, "structure_Å": "C 1.26 3.38 2.28; C -0.25 3.26 2.05; C -0.74 1.93 2.62; C -0.96 4.43 2.76; N -0.58 3.37 0.57; C -1.76 8.58 3.06; C -0.55 9.39 2.60; C -0.62 10.82 3.16; C 0.76 8.71 3.04; N -0.57 9.47 1.13; C 7.48 8.50 2.28; C 5.96 8.41 2.05; C 5.45 7.09 2.63; C 5.28 9.60 2.75; N 5.63 8.52 0.57"}}, {"copies": 4, "per_nm²": 2.2, "each_further_copy_eV": {"rev-vdW-DF2": 1.76, "r²SCAN+rVV10": 2.01, "optB88-vdW": 1.61, "RPBE": 3.59, "range": "1.98 eV, 88% of their mean size (0.40 eV without RPBE)", "signs": "agree"}, "mean_of_all_copies_eV": {"rev-vdW-DF2": 1.71, "r²SCAN+rVV10": 2.02, "optB88-vdW": 1.58, "RPBE": 3.53}, "in_rev-vdW-DF2": {"copies_by_their_bonds": {"N to 1 Mo and 2 Si": 2, "N to 2 Si": 2}, "bonds_to_the_slab_Å": {"N–Mo": "2.28 to 2.30", "N–Si": "1.72 to 1.87"}, "to_the_nearest_other_copy_Å": "3.73 to 4.26", "mean_bader_charge_e": -1.43, "work_function_eV": 3.9, "largest_move_of_a_slab_atom_Å": 0.28, "structure_Å": "C 11.28 5.95 2.29; C 9.77 5.82 2.06; C 9.29 4.48 2.63; C 9.05 6.98 2.76; N 9.44 5.92 0.58; C 1.47 12.40 2.67; C 2.10 11.14 2.05; C 3.61 11.15 2.30; C 1.49 9.89 2.68; N 1.80 11.15 0.57; C 2.17 6.23 3.25; C 3.54 6.43 2.58; C 4.33 7.55 3.27; C 4.34 5.13 2.67; N 3.32 6.79 1.16; C -3.10 11.23 3.04; C -4.39 11.95 2.60; C -5.62 11.16 3.07; C -4.43 13.37 3.17; N -4.41 12.03 1.13"}}, {"copies": 5, "per_nm²": 2.8, "each_further_copy_eV": {"rev-vdW-DF2": 2.35, "r²SCAN+rVV10": 2.57, "optB88-vdW": 2.2, "RPBE": 4.67, "range": "2.47 eV, 84% of their mean size (0.37 eV without RPBE)", "signs": "agree"}, "mean_of_all_copies_eV": {"rev-vdW-DF2": 1.84, "r²SCAN+rVV10": 2.13, "optB88-vdW": 1.7, "RPBE": 3.76}, "in_rev-vdW-DF2": {"copies_by_their_bonds": {"N to 2 Si": 3, "N to 1 Mo and 2 Si": 2}, "bonds_to_the_slab_Å": {"N–Mo": "2.29", "N–Si": "1.72 to 1.87"}, "to_the_nearest_other_copy_Å": "3.30 to 3.68", "mean_bader_charge_e": -1.44, "work_function_eV": 3.76, "largest_move_of_a_slab_atom_Å": 0.27, "structure_Å": "C 11.29 6.06 2.26; C 9.78 6.00 2.03; C 9.19 4.74 2.66; C 9.14 7.24 2.64; N 9.46 6.01 0.55; C 1.45 12.31 2.68; C 2.04 11.04 2.05; C 3.54 10.98 2.29; C 1.38 9.80 2.65; N 1.77 11.11 0.56; C 2.15 6.13 3.22; C 3.52 6.40 2.57; C 4.26 7.51 3.31; C 4.36 5.11 2.65; N 3.31 6.79 1.16; C 1.55 0.26 3.32; C 1.45 -1.08 2.59; C 2.83 -1.76 2.65; C 0.44 -2.03 3.26; N 1.06 -0.85 1.18; C 12.13 2.59 3.17; C 11.20 1.51 2.61; C 11.91 0.16 2.71; C 9.91 1.45 3.43; N 10.92 1.79 1.18"}}, {"copies": 6, "per_nm²": 3.4, "each_further_copy_eV": {"rev-vdW-DF2": 3.1, "r²SCAN+rVV10": 3.34, "optB88-vdW": 2.91, "RPBE": 5.74, "range": "2.83 eV, 75% of their mean size (0.43 eV without RPBE)", "signs": "agree"}, "mean_of_all_copies_eV": {"rev-vdW-DF2": 2.05, "r²SCAN+rVV10": 2.33, "optB88-vdW": 1.9, "RPBE": 4.09}, "in_rev-vdW-DF2": {"copies_by_their_bonds": {"N to 2 Si": 4, "N to 1 Mo and 2 Si": 2}, "bonds_to_the_slab_Å": {"N–Mo": "2.29 to 2.31", "N–Si": "1.73 to 1.89"}, "to_the_nearest_other_copy_Å": "3.18 to 3.46", "mean_bader_charge_e": -1.44, "work_function_eV": 3.61, "largest_move_of_a_slab_atom_Å": 0.41, "structure_Å": "C 11.09 3.10 3.36; C 11.51 1.82 2.62; C 13.03 1.77 2.62; C 10.96 0.61 3.37; N 11.04 1.85 1.21; C 8.06 4.84 3.33; C 7.19 3.84 2.58; C 5.79 3.74 3.22; C 7.80 2.43 2.61; N 7.06 4.25 1.16; C -2.93 12.88 3.07; C -3.77 11.70 2.58; C -2.92 10.43 2.59; C -4.95 11.47 3.54; N -4.25 11.99 1.20; C 7.74 8.25 2.14; C 6.23 8.42 2.05; C 5.52 7.24 2.69; C 5.82 9.69 2.80; N 5.76 8.56 0.61; C 3.16 11.73 2.42; C 1.84 11.08 2.07; C 1.78 9.65 2.60; C 0.70 11.89 2.72; N 1.67 11.13 0.56; C -0.09 5.33 2.57; C 1.40 5.13 2.24; C 2.21 6.08 3.11; C 1.90 3.70 2.50; N 1.58 5.43 0.79"}}, {"copies": 7, "per_nm²": 3.9, "each_further_copy_eV": {"rev-vdW-DF2": 3.58, "r²SCAN+rVV10": 3.81, "optB88-vdW": 3.44, "RPBE": 6.78, "range": "3.34 eV, 76% of their mean size (0.37 eV without RPBE)", "signs": "agree"}, "mean_of_all_copies_eV": {"rev-vdW-DF2": 2.27, "r²SCAN+rVV10": 2.54, "optB88-vdW": 2.12, "RPBE": 4.47}, "in_rev-vdW-DF2": {"copies_by_their_bonds": {"N to 1 Mo and 2 Si": 4, "N to 2 Si": 3}, "bonds_to_the_slab_Å": {"N–Mo": "2.33 to 2.46", "N–Si": "1.74 to 1.89"}, "to_the_nearest_other_copy_Å": "3.05 to 3.33", "mean_bader_charge_e": -1.45, "work_function_eV": 3.38, "largest_move_of_a_slab_atom_Å": 0.44, "structure_Å": "C 8.93 4.16 2.73; C 7.43 3.92 2.54; C 7.02 2.46 2.68; C 6.73 4.70 3.67; N 7.07 4.35 1.17; C 3.43 11.76 2.28; C 2.07 11.14 2.05; C 2.06 9.72 2.57; C 1.00 11.95 2.80; N 1.79 11.20 0.57; C -4.70 10.82 3.36; C -3.81 11.82 2.62; C -3.78 13.15 3.38; C -2.38 11.30 2.61; N -4.26 12.02 1.22; C 3.60 3.90 2.13; C 2.22 4.51 1.96; C 1.19 3.49 2.38; C 2.05 5.70 2.91; N 1.96 4.95 0.52; C 12.33 2.34 3.09; C 11.25 1.40 2.62; C 11.84 0.00 2.56; C 10.12 1.43 3.69; N 10.85 1.77 1.23; C -3.23 7.59 2.65; C -1.94 7.14 1.98; C -1.80 5.64 2.13; C -0.76 7.82 2.66; N -2.00 7.53 0.51; C 7.53 7.86 2.21; C 6.09 8.33 2.09; C 5.14 7.32 2.72; C 5.97 9.63 2.87; N 5.72 8.56 0.64"}}, {"copies": 8, "per_nm²": 4.5, "mean_of_all_copies_eV": {"rev-vdW-DF2": 2.72, "r²SCAN+rVV10": 2.98, "optB88-vdW": 2.59, "RPBE": 5.02}, "in_rev-vdW-DF2": {"copies_by_their_bonds": {"N to 2 Si": 4, "N to 1 Mo and 2 Si": 3, "C to 1 Mo; H to 1 Mo; N to 1 Mo and 2 Si": 1}, "bonds_to_the_slab_Å": {"C–Mo": "2.59", "H–Mo": "2.01", "N–Mo": "2.31 to 2.56", "N–Si": "1.73 to 1.87"}, "to_the_nearest_other_copy_Å": "2.98 to 3.03", "mean_bader_charge_e": -1.47, "work_function_eV": 3.18, "largest_move_of_a_slab_atom_Å": 0.93, "structure_Å": "C -4.82 11.25 3.78; C -3.74 11.66 2.78; C -3.04 12.92 3.33; C -2.71 10.56 2.73; N -4.21 11.90 1.36; C 11.37 2.95 3.43; C 11.44 1.60 2.70; C 12.89 1.19 2.67; C 10.73 0.55 3.55; N 10.98 1.71 1.28; C -3.31 6.22 2.41; C -2.00 6.83 1.95; C -1.00 5.72 1.87; C -1.58 7.80 3.07; N -2.11 7.49 0.59; C 8.12 8.61 1.87; C 6.60 8.66 1.94; C 6.26 7.36 2.65; C 6.22 9.95 2.67; N 5.90 8.68 0.60; C 1.39 2.31 0.92; C 1.92 3.60 1.53; C 1.11 3.79 2.83; C 3.38 3.37 1.94; N 1.79 4.69 0.49; C 0.83 12.86 2.30; C 1.67 11.61 2.07; C 3.09 11.87 2.50; C 1.04 10.48 2.86; N 1.70 11.32 0.58; C 6.07 3.26 3.26; C 7.33 3.83 2.60; C 7.88 4.85 3.60; C 8.34 2.72 2.42; N 7.02 4.36 1.24; C 1.51 7.24 2.93; C 3.03 7.26 2.90; C 3.52 8.57 3.52; C 3.51 6.14 3.85; N 3.47 7.09 1.45"}}, {"copies": 9, "per_nm²": 5.1, "mean_of_all_copies_eV": {"rev-vdW-DF2": 3.29, "r²SCAN+rVV10": 3.52, "optB88-vdW": 3.15, "RPBE": 5.69}, "in_rev-vdW-DF2": {"copies_by_their_bonds": {"N to 2 Si": 6, "C to 1 Mo; H to 1 Mo; N to 1 Mo and 2 Si": 2, "H to 1 Mo; N to 1 Mo and 2 Si": 1}, "bonds_to_the_slab_Å": {"C–Mo": "2.55 to 2.57", "H–Mo": "2.00 to 2.10", "N–Mo": "2.34 to 2.49", "N–Si": "1.73 to 1.93"}, "to_the_nearest_other_copy_Å": "2.84 to 3.03", "mean_bader_charge_e": -1.51, "work_function_eV": 2.75, "largest_move_of_a_slab_atom_Å": 1.07, "structure_Å": "C -3.39 6.95 2.30; C -2.24 6.43 1.45; C -2.56 5.02 0.96; C -0.93 6.30 2.20; N -2.09 7.34 0.29; C 4.41 1.36 2.65; C 5.46 1.21 1.54; C 5.16 -0.16 0.95; C 6.84 1.25 2.13; N 5.46 2.22 0.44; C 4.72 6.13 3.69; C 4.47 7.46 3.00; C 3.84 8.32 4.10; C 5.83 8.08 2.67; N 3.72 7.25 1.64; C -5.29 10.57 3.12; C -4.18 11.47 2.56; C -3.75 12.50 3.63; C -3.01 10.55 2.35; N -4.53 12.05 1.24; C 3.36 11.86 2.69; C 4.31 11.55 1.54; C 3.91 10.17 1.07; C 5.73 11.48 2.06; N 4.21 12.53 0.42; C 1.62 5.22 3.36; C 1.95 4.41 2.08; C 1.19 3.11 2.23; C 3.42 4.07 2.03; N 1.64 5.12 0.80; C 6.64 3.79 3.86; C 7.57 4.58 2.88; C 7.83 5.95 3.55; C 8.91 3.88 2.91; N 7.12 4.67 1.45; C 10.51 1.31 4.08; C 11.58 1.93 3.17; C 11.90 3.34 3.73; C 12.86 1.11 3.40; N 11.24 1.91 1.68; C -0.10 10.94 3.70; C -0.15 9.55 3.02; C 1.24 9.00 3.18; C -1.08 8.70 3.93; N -0.42 9.56 1.52"}}, {"copies": 10, "per_nm²": 5.6, "mean_of_all_copies_eV": {"rev-vdW-DF2": 3.8, "r²SCAN+rVV10": 4.01, "optB88-vdW": 3.68, "RPBE": 6.32}, "in_rev-vdW-DF2": {"copies_by_their_bonds": {"C to 1 Mo; H to 1 Mo; N to 1 Mo and 2 Si": 5, "N to 2 Si": 5}, "bonds_to_the_slab_Å": {"C–Mo": "2.60 to 2.67", "H–Mo": "1.98 to 2.06", "N–Mo": "2.44 to 2.48", "N–Si": "1.78 to 1.83"}, "to_the_nearest_other_copy_Å": "2.91 to 2.94", "mean_bader_charge_e": -1.53, "work_function_eV": 2.29, "largest_move_of_a_slab_atom_Å": 0.83, "structure_Å": "C -2.96 6.64 2.58; C -1.95 6.42 1.47; C -2.22 5.01 0.93; C -0.57 6.52 2.05; N -2.04 7.41 0.36; C 4.68 1.48 2.57; C 5.70 1.28 1.47; C 5.45 -0.12 0.92; C 7.07 1.39 2.08; N 5.64 2.28 0.36; C 2.91 6.37 4.03; C 3.84 7.13 3.06; C 4.14 8.49 3.77; C 5.17 6.41 3.07; N 3.43 7.19 1.59; C -4.88 11.54 4.02; C -3.84 12.26 3.12; C -3.49 13.57 3.89; C -2.54 11.49 3.19; N -4.20 12.33 1.62; C 3.30 11.78 2.67; C 4.24 11.56 1.50; C 3.97 10.16 0.95; C 5.65 11.65 2.02; N 4.13 12.56 0.39; C 7.12 9.21 2.70; C 8.07 9.01 1.53; C 7.79 7.62 1.01; C 9.47 9.11 2.07; N 7.98 9.99 0.41; C 0.94 4.11 2.71; C 1.86 3.88 1.52; C 1.56 2.49 1.02; C 3.28 3.97 2.02; N 1.75 4.86 0.40; C 6.57 3.83 3.99; C 7.64 4.53 3.11; C 8.00 5.84 3.88; C 8.93 3.76 3.20; N 7.30 4.62 1.62; C 10.57 1.23 4.02; C 11.50 2.00 3.06; C 11.79 3.36 3.76; C 12.84 1.30 3.08; N 11.09 2.06 1.58; C 0.29 11.04 3.78; C -0.01 9.67 3.09; C 1.30 8.93 3.18; C -1.00 8.93 4.03; N -0.38 9.72 1.61"}}], "denser_layers": "The search stopped once further copies bound over 3.5 eV more weakly than a lone one on PET-MAD. ", "lower_structures": ["In rev-vdW-DF2, with 9 in the cell, a start in which one of the slab's atoms left its site ended 2.84 eV a cell lower, so that layer is at best metastable."], "whether_the_methods_agree_on_further_copies": {"margin_eV": 0.05, "on_each_member's_sign": {"agree": 7, "disagree": 0}, "on_each_pair's_order": {"agree": 15, "disagree": 0, "too_close_to_tell": 6}}, "doubts": ["Some of these results are doubtful; see the notes after them."], "notes_on_the_results": {"doubts": ["With 8, 9, 10 in the cell, atoms of the slab move by up to 1.1 Å, which the listed structures don't show. So those energies include a lifting of atoms or a rebuilding of the face, which wasn't searched for itself. They can lie several eV a cell above the lowest, so no further copy's energy is listed between such a row and the next."]}, "run_times": ["a search for a fragment's layers with the learned potential PET-MAD (240 atoms): 8,137 s on 16 vCPUs (Intel Xeon).", "anneals by molecular dynamics, and relaxations with a learned potential, and not DFT, 10 runs (114 to 240 atoms): 31 to 101 s each on one shared H100.", "relaxations with a learned potential, and not DFT, 10 runs (114 to 240 atoms): 1 to 5 s each on one shared H100.", "rev-vdW-DF2 relaxation of a slab in our DFT code, 42 runs (100 to 240 atoms): 108 to 1,833 s each on 16 vCPUs (AMD EPYC, Intel Xeon).", "rev-vdW-DF2 single point on a slab in our DFT code, with a search for lower electronic states, 12 runs (100 to 240 atoms): 22 to 439 s each on 16 vCPUs (AMD EPYC, Intel Xeon).", "r²SCAN+rVV10 single point on a slab in our DFT code, with a search for lower electronic states, 11 runs (100 to 240 atoms): 108 to 448 s each on 16 vCPUs (AMD EPYC, Intel Xeon).", "optB88-vdW single point on a slab in our DFT code, with a search for lower electronic states, 11 runs (100 to 240 atoms): 34 to 233 s each on 16 vCPUs (AMD EPYC, Intel Xeon).", "RPBE single point on a slab in our DFT code, with a search for lower electronic states, 11 runs (100 to 240 atoms): 27 to 92 s each on 16 vCPUs (AMD EPYC, Intel Xeon)."]}